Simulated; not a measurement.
{"formula": "Mg2Pd2CuZn5", "space_group": "P4/mbm", "property": "plasma frequency and Fermi velocity", "method": {"name": "r²SCAN", "program": "The DFT code and BoltzTraP2 26.3.1", "known_error": "In our tests on 28 metals, its plasma frequencies missed the measured ones by 13% in the median and were mostly too high, most of all in the magnets Fe and FeSn, at 1.7 and 2.6 times the measured."}, "notes": ["BoltzTraP2 interpolated the bands from 1152 irreducible k-points. The sums over the Fermi surface are at 300 K, without spin–orbit coupling. The plasma frequency is Drude's, unscreened. All electrons are taken to have one mean free path λ, which isn't calculated. Correlations that make electrons heavier are left out."], "structure": {"cell": {"a": 8.981, "c": 3.864}, "sites": [["Mg", "4g", 0.1716, 0.6716, 0], ["Pd", "4g", 0.3748, 0.8748, 0], ["Cu", "2a", 0, 0, 0], ["Zn", "2c", 0, 0.5, 0.5], ["Zn", "8j", 0.0699, 0.1918, 0.5]], "relaxed_in": "r²SCAN", "starting_structure": "a calculated one from the Alexandria database"}, "values": {"plasma_frequency_eV": 5.56, "rms_fermi_velocity_1e5_m_per_s": 7.78, "resistivity_times_mean_free_path_1e-16_ohm_m2": 13.6, "lowest_plasma_frequency_eV": 5.36, "highest_plasma_frequency_eV": 5.94, "resistivity_times_mean_free_path_along_best_axis_1e-16_ohm_m2": 12.6, "resistivity_times_mean_free_path_along_worst_axis_1e-16_ohm_m2": 14.1}, "ground_state": {"method": "r²SCAN", "program": "dft", "energy_above_hull_meV_per_atom": 107, "magnetic_order": "none"}, "notes_on_the_results": {"notes": ["The plasma frequency is 5.36 eV in the ab plane and 5.94 along c, with a root mean square of 5.56. On their own k-mesh, these sums have 0.30 states per eV and atom at the Fermi level.", "The resistivity times λ is 14.1 × 10⁻¹⁶ Ω m² in the ab plane and 12.6 along c, with a harmonic mean of 13.6."]}, "run_times": {"this_property": ["r²SCAN single point with band energies, 10 runs (20 atoms, 126 k-points): from 17 s (bands at 40 k-points) to 3.3 min (bands at 320 k-points) on 16 vCPUs (Intel Xeon), summing to 11 min.", "BoltzTraP2, band interpolation and Boltzmann transport, 5 runs (20 atoms): from 7 s (11 bands, 40 irreducible k-points) to 17 s (12 bands, 1,152 irreducible k-points) on 4 vCPUs (Intel Xeon), summing to 57 s.", "Together these used 2.9 vCPU-hours."]}}